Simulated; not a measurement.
{"formula": "EuS", "space_group": "Fm-3m", "property": "sound speeds, the Debye temperature, and rough estimates of the thermal conductivity", "method": {"name": "Christoffel's equation for sound, starting from the crystal as relaxed in optB88-vdW", "program": "VASP 6.6.1", "run_in": "optB88-vdW", "by_quantity": ["Debye temperature, longitudinal speed of sound, transverse speed of sound: optB88-vdW, from the elastic constants"], "in_general": "The elastic constants, from strained cells in the ground state's own method, give the speeds and the Debye temperature. Cahill's model gives the conductivity of a glass, and Slack's formula a rough one for the crystal, with no scattering calculated and the anharmonicity guessed from Poisson's ratio. In our test on 51 measured crystals, with r²SCAN's elastic constants, Slack's was typically off by a factor of 2.6, either way. The ground state's own program gives the stresses. Our own scripts fit the elastic constants to them, and apply the published formulas.", "caveats": ["The ground state's runs didn't search the filling of the open d or f shell, so a state of lower energy, perhaps with a gap, may have been missed."]}, "structure": {"cell": {"a": 5.831}, "sites": [["Eu", "4a", 0, 0, 0], ["S", "4b", 0.5, 0.5, 0.5]], "relaxed_in": "optB88-vdW", "starting_structure": "a measured one from the Crystallography Open Database"}, "values": {"longitudinal_sound_speed_of_a_polycrystal_in_km/s": 4.25, "shear_sound_speed_of_a_polycrystal_in_km/s": 2.58, "Debye_mean_of_the_sound_speeds_in_km/s": 2.79, "highest_sound_speed_in_any_direction_in_km/s": 4.92, "lowest_sound_speed_in_any_direction_in_km/s": 2.15, "acoustic_impedance_of_a_polycrystal_in_MRayl": 26.2, "Debye_temperature_from_the_elastic_constants_in_K": 285, "least_lattice_thermal_conductivity_at_300_K_by_Cahill's_model_in_W/(m_K)": 0.58, "lattice_thermal_conductivity_at_300_K_by_Slack's_formula_in_W/(m_K)": null}, "notes_on_the_results": {"notes": ["Sound, from the elastic constants by VASP's optB88-vdW: in a polycrystal 4.25 km/s lengthwise and 2.58 in shear, from a bulk modulus of 56.8 GPa, a shear modulus of 41.1 GPa and a density of 6.17 g/cm³. Its acoustic impedance is 26.2 MRayl.", "The three waves' speeds in km/s are 4.92, 2.15 and 2.15 along a. Over all directions they range from 2.15 to 4.92.", "Debye temperature: 285 K, from a mean speed of 2.79 km/s, which is over the single crystal's directions and weights the slowest waves most.", "Cahill's model gives 0.58 W/(m K) at 300 K for the conductivity that its lattice would have as a glass, which is roughly the least that it could have.", "In optB88-vdW it is a metal, whose electrons carry and scatter heat, so Slack's estimate is left out."]}, "run_times": {"this_calculation": ["The learned potential PET-OMat, finite-difference Hessian to precondition DFT's relaxation, 3 runs (2 atoms): 1 s each on 4 vCPUs (AMD EPYC), summing to 3 s.", "VASP, optB88-vdW relaxation in a fixed cell for the elastic constants, 3 runs (2 atoms, 20×20×20 k-mesh, spin-polarised, 1 step): 94 s to 6.3 min each on 16 vCPUs (AMD EPYC), summing to 12 min.", "Together these used 3.3 vCPU-hours."]}}